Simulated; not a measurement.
{"subject": "3C-SiC with Ge on 6.25% of the C sites (3.0×10²¹ cm⁻³)", "series": ["Dopants on 6.25% of the C sites of 3C-SiC (3.0×10²¹ cm⁻³)", "Ge on C in 3C-SiC"], "host": {"name": "3C-SiC", "space_group": "F-43m", "conventional_vectors_ang": {"a": [4.357, 0.0, 0.0], "b": [0.0, 0.0, 4.357], "c": [0.0, -4.357, 0.0]}, "about": "Its lattice was relaxed beforehand in our DFT code, with r²SCAN.", "conduction_edge_at": "X", "valence_edge_at": "Γ"}, "cell": {"about": "One neutral dopant in a periodic cell with the undoped lattice, so the dopants form an ordered array, all of them substitutional, with no pairs, clusters or compensating defects. It doesn't show whether so much can be dissolved, or how much of it would be active in a real sample. In particular, one neutral dopant can't form a negative DX centre by taking another's electron.", "formula": "Si16C15Ge", "nearest_dopants_apart_ang": 7.5, "vectors_ang": [[-4.357, 4.357, 4.357], [4.357, -4.357, 4.357], [4.357, 4.357, -4.357]]}, "structure": {"method": "r²SCAN in VASP 6.6.1 (our patched build), on a k-mesh of 4×4×4, shifted off Γ, with our own optimiser. PBEsol first relaxed 6 starts with no symmetry in a cell of 64 atoms: the dopant on its site, with its neighbours moved out or in, with a bond broken in either of two ways, and shaken. r²SCAN then relaxed the lowest few there, each with the symmetry that it nearly had, and the best once more with no symmetry and a bond stretched. The lowest, and up to three others that might be lower at this concentration, were then relaxed in this cell. A form with less symmetry is taken only if it's lower by about 0.03 eV. In r²SCAN, a dopant whose valence differs from the replaced atom's began with a moment, and unless one is given lost it, or was lower without it. A hybrid's own relaxation, which wasn't run, might trap a carrier that this leaves free.", "site": "C site, beside 4 Si", "point_group": "-43m", "keeps_the_site's_symmetry": true, "dopant's_move_ang": 0.0, "bonds_ang": ["Si 2.155", "Si 2.155", "Si 2.155", "Si 2.155"], "the_replaced_atom's_bonds_ang": ["Si 1.887", "Si 1.887", "Si 1.887", "Si 1.887"], "atoms_near_the_dopant_ang": ["Ge 0.000 0.000 0.000", "Si -1.244 1.244 1.244", "Si -1.244 -1.244 -1.244", "Si 1.244 1.244 -1.244", "Si 1.244 -1.244 1.244", "C -0.002 -2.226 -2.226", "C 2.226 0.002 -2.226", "C 2.226 -2.226 0.002", "C 0.002 -2.226 2.226", "C 0.002 2.226 -2.226", "C -2.226 0.002 2.226", "C 2.226 2.226 -0.002", "C 2.226 -0.002 2.226", "C -2.226 2.226 0.002", "C -0.002 2.226 2.226", "C -2.226 -0.002 -2.226", "C -2.226 -2.226 -0.002", "Si -1.066 -1.066 3.273", "Si 3.273 1.066 1.066", "Si -1.066 3.273 -1.066", "Si 1.066 -3.273 -1.066", "Si 1.066 3.273 1.066", "Si 1.066 1.066 3.273", "Si 1.066 -1.066 -3.273", "Si -1.066 -3.273 1.066", "Si 3.273 -1.066 -1.066", "Si -1.066 1.066 -3.273", "Si -3.273 1.066 -1.066", "Si -3.273 -1.066 1.066"]}, "lattice_strain": {"method": "r²SCAN in VASP 6.6.1 (our patched build): the doped cell's stress, less the undoped cell's and corrected for the plane waves' cutoff and the forces left on its atoms, over the host's stiffness. This is the strain that would free the cell, to first order, averaged over the dopant's orientations. It includes the free carriers' own effect. The bands below are at the undoped lattice, and the gap's further change is the undoped host's under this strain, in r²SCAN.", "known_error": "Against measured lattices, for 17 dopants in Si, Ge, diamond, GaAs, GaSb and two oxides, the median error in the strain over the dopants' density was 0.25 Å³, or 9%, with every sign right, which passed our check. In those oxides, Nb's in SrTiO₃ was 1% too large, and Sn's in In₂O₃ 37% too small. It has no layered host.", "mean_linear_strain_percent": 1.719, "linear_strain_over_the_dopants'_density_ang3": 5.69, "gap's_further_change_eV": 0.033}, "bands": {"method": "Each method is a self-consistent run in VASP 6.6.1 (our patched build) on the structure above, with a Gaussian smearing of 0.08 eV and no spin–orbit coupling. Our own script unfolds its orbitals by projecting them on the host's Bloch states. A doped cell's band edge is where most of the weight of the host's edge state has gone, so the dopant's own states may lie in the gap beyond it. Where the dopant splits degenerate states, an edge or valley is the mean of those that fold onto one k-point of the cell. Changes are from the same cell with no dopant, and an edge's own shift is against the mean potential at the cores of the host's atoms beyond the dopant's neighbours. A share on an atom is that of the weight within all the atoms' spheres. Carriers count as free where over half of their orbital (or 35%, if that gives a whole number of them) lies on the host's few states nearest the edge, or nearly all on its nearest dozen, and the edge itself holds some. Two filled orbitals that share one such state evenly count as one. The plane waves reach 430 eV, with the PAW files C_GW, Ge_d_GW and Si_GW. Levels are from the doped cell's valence edge, and their ranges are over the k-points that were run. The dopant's own are the states with over a quarter of their weight on it, within the energies that were looked at. For these levels, an edge that isn't well defined is taken as the undoped cell's, aligned by the potential at the cores, or, in a cell with no free carriers or partly filled band, as its lowest empty level, if that is higher.", "known_error": "For 11 isovalent dopants in tetrahedral hosts and In₂O₃, HSE06's change of gap, with the lattice free, always had the measured sign, and a median error of 0.02 eV, or 18% (15 to 34% in the meta-GGAs). It missed our check on the differences between one host's dopants. In our tests on F in ZnO and Al in Si, a cutoff of 620 eV with finer grids moved the meta-GGAs' change of gap, Fermi level and mass by at most 1%. For Al in 54 atoms of Si, a finer k-mesh moved HSE06's by 3%, 1% and under 1%. The array's shape matters. For 147 dopants in two shapes of cell, scaled to one concentration, r²SCAN's change of gap differed by a median of 0.012 eV (28% of it), and for one in ten by over 0.04 eV, or more than its own size.", "HSE06, a screened hybrid": {"k_mesh": "3×3×3, through Γ", "spin": "It was run without spin.", "outcome": "It gives no free carriers.", "undoped_gap_eV": 2.223, "conduction_edge": {"note": "It isn't well defined, since the dopant spreads its weight over levels that lie well apart.", "split_between": [{"shift_eV": -0.449, "weight_percent": 31}, {"shift_eV": 0.102, "weight_percent": 65}]}, "valence_edge": {"shift_eV": 0.694, "weight_kept_percent": 55, "on_the_dopant_percent": 24.0, "split_between": [{"shift_eV": -0.691, "weight_percent": 41}, {"shift_eV": 0.694, "weight_percent": 55}]}, "gap_between_the_cell's_filled_and_empty_bands_at_the_k_points_run_eV": 1.08, "conduction_band_at_the_level_that_one_electron_for_each_dopant_would_reach": {"slope_over_the_undoped_band's": 1.0, "at_each_pair_of_k_points": [0.99, 1.02], "with_only_the_seven_nearest_put_down_to_the_array": 1.0, "with_the_array's_own_slowing": 1.02, "weight_kept_percent": 90, "on_the_dopant_percent": 5.2, "mostly_in_its_shell": "s", "on_the_replaced_atom_when_undoped_percent": 1.5}, "dopant's_own_levels": [{"shell": "p", "lies": "in the valence band", "mean_eV": -0.57, "range_eV": [-0.64, -0.45], "filled_percent": 100, "on_the_dopant_percent": 29}], "energies_looked_at_eV": [-1.1, 5.0]}, "r²SCAN, a meta-GGA": {"k_mesh": "6×6×6, shifted off Γ", "spin": "It was run without spin.", "outcome": "It gives no free carriers.", "undoped_gap_eV": 1.72, "conduction_edge": {"note": "It isn't well defined, since the dopant spreads its weight over levels that lie well apart.", "split_between": [{"shift_eV": -0.441, "weight_percent": 31}, {"shift_eV": 0.118, "weight_percent": 65}]}, "valence_edge": {"shift_eV": 0.661, "weight_kept_percent": 56, "on_the_dopant_percent": 24.0, "split_between": [{"shift_eV": -0.674, "weight_percent": 40}, {"shift_eV": 0.661, "weight_percent": 56}]}, "gap_between_the_cell's_filled_and_empty_bands_at_the_k_points_run_eV": 0.618, "conduction_band_at_the_level_that_one_electron_for_each_dopant_would_reach": {"slope_over_the_undoped_band's": 1.0, "at_each_pair_of_k_points": [0.99, 1.01], "with_only_the_seven_nearest_put_down_to_the_array": 1.0, "with_the_array's_own_slowing": 1.01, "weight_kept_percent": 89, "on_the_dopant_percent": 5.0, "mostly_in_its_shell": "s", "on_the_replaced_atom_when_undoped_percent": 1.5}, "dopant's_own_levels": [{"shell": "p", "lies": "in the valence band", "mean_eV": -0.68, "range_eV": [-1.06, -0.27], "filled_percent": 100, "on_the_dopant_percent": 30}], "energies_looked_at_eV": [-1.1, 4.6]}, "TASK, a meta-GGA made for band gaps": {"k_mesh": "6×6×6, shifted off Γ", "spin": "It was run without spin.", "outcome": "It gives no free carriers.", "undoped_gap_eV": 1.99, "conduction_edge": {"note": "It isn't well defined, since the dopant spreads its weight over levels that lie well apart.", "split_between": [{"shift_eV": -0.494, "weight_percent": 31}, {"shift_eV": 0.139, "weight_percent": 65}]}, "valence_edge": {"shift_eV": 0.721, "weight_kept_percent": 56, "on_the_dopant_percent": 24.0, "split_between": [{"shift_eV": -0.698, "weight_percent": 40}, {"shift_eV": 0.721, "weight_percent": 56}]}, "gap_between_the_cell's_filled_and_empty_bands_at_the_k_points_run_eV": 0.771, "conduction_band_at_the_level_that_one_electron_for_each_dopant_would_reach": {"slope_over_the_undoped_band's": 1.0, "at_each_pair_of_k_points": [0.99, 1.01], "with_only_the_seven_nearest_put_down_to_the_array": 1.0, "with_the_array's_own_slowing": 1.02, "weight_kept_percent": 87, "on_the_dopant_percent": 5.2, "mostly_in_its_shell": "s", "on_the_replaced_atom_when_undoped_percent": 1.6}, "dopant's_own_levels": [{"shell": "p", "lies": "in the valence band", "mean_eV": -0.71, "range_eV": [-1.11, -0.28], "filled_percent": 100, "on_the_dopant_percent": 31}], "energies_looked_at_eV": [-1.1, 4.8]}, "LAK, a meta-GGA made for gaps and bonding": {"k_mesh": "6×6×6, shifted off Γ", "spin": "It was run without spin.", "outcome": "It gives no free carriers.", "undoped_gap_eV": 2.134, "conduction_edge": {"note": "It isn't well defined, since the dopant spreads its weight over levels that lie well apart.", "split_between": [{"shift_eV": -0.529, "weight_percent": 31}, {"shift_eV": 0.112, "weight_percent": 65}]}, "valence_edge": {"shift_eV": 0.702, "weight_kept_percent": 55, "on_the_dopant_percent": 24.0, "split_between": [{"shift_eV": -0.674, "weight_percent": 41}, {"shift_eV": 0.702, "weight_percent": 55}]}, "gap_between_the_cell's_filled_and_empty_bands_at_the_k_points_run_eV": 0.902, "conduction_band_at_the_level_that_one_electron_for_each_dopant_would_reach": {"slope_over_the_undoped_band's": 1.01, "at_each_pair_of_k_points": [1.0, 1.02], "with_only_the_seven_nearest_put_down_to_the_array": 1.01, "with_the_array's_own_slowing": 1.03, "weight_kept_percent": 86, "on_the_dopant_percent": 5.2, "mostly_in_its_shell": "s", "on_the_replaced_atom_when_undoped_percent": 1.4}, "dopant's_own_levels": [{"shell": "p", "lies": "in the valence band", "mean_eV": -0.67, "range_eV": [-1.03, -0.27], "filled_percent": 100, "on_the_dopant_percent": 30}], "energies_looked_at_eV": [-1.1, 4.9]}, "agreement": "The methods agree on the number of free carriers."}, "repeat_in_a_second_code": {"method": "This case was drawn to be run in PBEsol in both VASP and Quantum ESPRESSO 7.5 (PseudoDojo's norm-conserving potentials, at 90 Ry), on the same structure and k-points. That tests the programs and potentials, and not the functional or our unfolding, since both take VASP's weights. Nor are these strains predictions, as the atoms aren't at rest in PBEsol.", "conduction_band's_slope_over_the_undoped_one's": {"VASP": 1.002, "Quantum ESPRESSO": 1.003, "difference_percent": 0}, "linear_strain_over_the_dopants'_density_ang3": {"VASP": 5.42, "Quantum ESPRESSO": 5.4, "difference_percent": 0}}, "run_times": ["PBEsol bands of the doped cell in Quantum ESPRESSO (32 atoms): 71 s on 32 vCPUs (Intel Xeon).", "PBEsol bands of the undoped cell in Quantum ESPRESSO (32 atoms): 71 s on 32 vCPUs (Intel Xeon)."]}